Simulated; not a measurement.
{"title": "Later ligand exchange, on hydroxylated bixbyite In₂O₃(111), with 3.4 bridging OH per nm²: first InCl₃ monomer binds at O–H and loses Cl as HCl; and in this step the grafted group loses Cl as HCl to another O–H", "sort": "later ligand exchange", "process": "Steps of this sort occur in a precursor's half-cycle of atomic layer deposition. These molecules and this surface are one of many combinations that were calculated for comparison, and need not be a working process.", "equation": "O–H* + O–InCl₂* → (O)₂InCl* + HCl", "notation": "A star marks what is bound to the surface. The atoms before a grafted atom count the surface's hydrogens that its ligands have taken, and it may be bonded to more.", "surface": "hydroxylated bixbyite In₂O₃(111), with 3.4 bridging OH per nm², carrying the product of O–H* + InCl₃ → O–InCl₂* + HCl. Its In atom is bonded to one O and one OH of the face's own", "molecules": ["InCl₃, indium trichloride", "HCl, hydrogen chloride"], "series": [{"series": "on several surfaces: first InCl₃ monomer binds at X–H and loses Cl as HCl; and in this step the grafted group loses Cl as HCl to another X–H", "what_changes": "the surface", "here": "hydroxylated bixbyite In₂O₃(111), with 3.4 bridging OH per nm²"}, {"series": "on hydroxylated bixbyite In₂O₃(111), with 3.4 bridging OH per nm²: first InL₃ binds at O–H and loses L as HL; and in this step the grafted group loses L as HL to another O–H", "what_changes": "the ligand L", "here": "Cl"}, {"series": "on hydroxylated bixbyite In₂O₃(111), with 3.4 bridging OH per nm²: InCl₃ monomer loses one Cl after another, the first as it arrives from the gas", "what_changes": "the number of ligands already lost", "here": 1}], "method": {"slab": "The slab was cut from the bulk crystal, with 3 trilayers, of which the lowest is held. Water was split on it, at places that were sought with the learned potential PET-MAD and ranked in r²SCAN+rVV10. Its back has the same ending, which is held too. The cell has r²SCAN+rVV10's own lattice constants. For this record DFT relaxed all but the 49 held atoms of the slab's 140 (In₄₉H₁₁O₇₈Cl₂), in a periodic cell of 14.32 by 14.32 Å at 120° (1.78 nm²) that is 25 Å high.", "dft": "Plane-wave PAW DFT in our DFT code, with a cutoff of 540 eV (around which the plane waves fade out), the Γ point alone, Gaussian smearing of 0.01 eV and a dipole correction. Each gas is one molecule in a box, at the same cutoff. Structures were converged on r²SCAN+rVV10's own forces, to 0.03 eV/Å unless a doubt says otherwise, by our optimiser, in which a learned potential only chooses the next point. Each energy is then a single point with a search for lower electronic states, magnetic ones included. The values in HSE06-D3(BJ), rev-vdW-DF2, RPBE and ωB97M-V are such single points on r²SCAN+rVV10's structures, and not those methods' own minima or saddles. RPBE has no dispersion term, so can put a state that dispersion binds, as it does a large adsorbed molecule, far too high.", "search": "Paths were searched with the potential PET-MAD (PET-MAD-S 1.6, learned from r²SCAN without spin), with D3(BJ) added. From 16 choices of reacting atoms it relaxed 200 poses with the bonds half made, tried to climb from 21 of them to saddles, and drove the bonds from 20 other starts, and found 22 paths, repeats included. The choices were of these sorts: at an OH bonded to two In, with that group's own hydrogen; at an OH bonded to three In, with that group's own hydrogen; at an OH bonded to three In, with the proton of a neighbour, an OH bonded to three In; at an O atom bonded to three In, with the proton of a neighbour, an OH bonded to three In. A second learned potential made 134 further searches for saddles. 5 of the lowest paths were then tried in DFT. The record gives one that runs downhill from the gas if there is one, and otherwise the lowest, preferring those without side reactions. Each saddle has a negative curvature in DFT, and was followed down on both sides. A lower path, or another reaction altogether, may exist.", "zero_point_terms": "They are harmonic, from the vibrations of 14 atoms at and around the reacting bonds, with all the others held. Each is for r²SCAN+rVV10's own states, and needn't suit a method whose value is between others."}, "known_errors": ["This sort of step missed our check against measurements. Against 4 measured apparent activation energies, of silanes with silica's OH and of water with Al–CH₃, with zero-point terms added, r²SCAN+rVV10 was off by 0.27 eV on average (31% of their mean size), and too low in 2. On the same structures the error was 0.26 eV (30%) in HSE06-D3(BJ), 0.28 eV (33%) in rev-vdW-DF2, 0.48 eV (56%) in RPBE. Of 5 differences over 0.3 eV between those cases, r²SCAN+rVV10 had the right sign in 3, and was off by 0.45 eV (55%) on average. One reference was measured in supercritical CO₂, and one is our slope through two measured rates. No barrier of a metal precursor, or on a nitride, was checked. As a rough test of energies, one molecule's ligand exchanges in r²SCAN+rVV10 released this share of a whole cycle's measured heat, which includes the film's condensation: 72% for Al₂O₃.", "In 97 random steps of this kind, searched with one potential, a second search with twice the tries found a path more than 0.1 eV lower, or one with no barrier, in 16, where barriers averaged 0.9 eV. Three slower ones hadn't ended, and neither search can find a mechanism that wasn't among its routes.", "On our structures, mostly of non-metals, VASP's single points repeated 133 of r²SCAN+rVV10's barriers to 0.008 eV on average (1% of their mean size), and 159 reaction energies to 0.012 eV (1%). A finer k-mesh moved such values by under 0.01 eV on average (under 1%), and by 0.17 eV at most.", "Energies are electronic ones, extrapolated to no smearing, with no zero-point, thermal or entropy terms and no spin–orbit coupling. They hold for this slab and coverage, and the slab's size wasn't varied for this case."], "reacting_bonds": {"site_and_mechanism": "at an O atom bonded to three In, with the proton of a neighbour, an OH bonded to three In", "bonds_to_form": ["H133–Cl139", "In138–O124"], "bonds_to_break": ["O127–H133"], "bonds_free_to_break_or_stay": ["In138–Cl139"]}, "outcome": "Two saddles were found on the path. The path's largest rise is from the surface before the step to the products apart.", "values": [{"quantity": "barrier", "definition": "The energy of saddle 2 less that of the surface before the step. It's the path's largest rise from a minimum to a later saddle.", "eV": {"r²SCAN+rVV10": 2.24, "HSE06-D3(BJ)": 2.43, "rev-vdW-DF2": 2.14, "RPBE": 2.32, "ωB97M-V": 2.37}, "agreement": "The slab's 4 methods with dispersion span 0.29 eV, or 13% of r²SCAN+rVV10's value.", "zero_point_term_to_add_eV": {"r²SCAN+rVV10": -0.13}}, {"quantity": "reverse barrier, out of an earlier well", "definition": "The energy of saddle 1 less that of intermediate 1. It's the largest such rise on the way back from the path's end. In rev-vdW-DF2 and RPBE, another of the path's saddles or minima gives a larger value, which is the one given. Intermediate 1 comes before the step's own change is complete, and from the path's end back to it the largest rise is only 0.07 eV in r²SCAN+rVV10.", "eV": {"r²SCAN+rVV10": 0.15, "HSE06-D3(BJ)": 0.16, "rev-vdW-DF2": 0.11, "RPBE": 0.16, "ωB97M-V": 0.17}, "agreement": "The slab's 4 methods with dispersion span 0.06 eV, or 40% of r²SCAN+rVV10's value.", "zero_point_term_to_add_eV": {"r²SCAN+rVV10": -0.02}}, {"quantity": "largest rise", "definition": "Each method's own largest rise from one state to a later one, between the reactants and the products, among the states that it calculated. In r²SCAN+rVV10 it's from the surface before the step to the products apart.", "eV": {"r²SCAN+rVV10": 2.66, "HSE06-D3(BJ)": 2.85, "rev-vdW-DF2": 2.43, "RPBE": 2.32, "ωB97M-V": 2.78}, "agreement": "The slab's 4 methods with dispersion span 0.42 eV, or 16% of r²SCAN+rVV10's value.", "zero_point_term_to_add_eV": {"r²SCAN+rVV10": -0.16}}, {"quantity": "reaction energy", "definition": "The energy of the products apart less that of the surface before the step. It's negative where the step releases energy. The surface after was relaxed from this path's end, and may not be in its lowest form.", "eV": {"r²SCAN+rVV10": 2.66, "HSE06-D3(BJ)": 2.85, "rev-vdW-DF2": 2.43, "RPBE": 2.17, "ωB97M-V": 2.78}, "agreement": "The slab's 4 methods with dispersion agree on the sign, and span 0.42 eV, or 16% of r²SCAN+rVV10's value. RPBE, without dispersion, has the same sign as r²SCAN+rVV10.", "zero_point_term_to_add_eV": {"r²SCAN+rVV10": -0.16}}, {"quantity": "reaction energy to the lowest product found", "definition": "The same equation's energy, to the lowest product of a separate search over sites and conformers, which a learned potential proposed and DFT relaxed. No path to that product was calculated. This case's series take this value. Its route or site, before it relaxed: with the In set on three O of the face's, in a search over the places beside its anchor. In it O129 is bonded to In138, In116 and In108; O130 is bonded to H134, In115 and In109; In138 is bonded to O129, O128, O125 and Cl140.", "eV": {"r²SCAN+rVV10": 2.27, "HSE06-D3(BJ)": 2.44, "rev-vdW-DF2": 2.03, "RPBE": 1.71, "ωB97M-V": 2.34}, "agreement": "The slab's 4 methods with dispersion agree on the sign, and span 0.41 eV, or 18% of r²SCAN+rVV10's value. RPBE, without dispersion, has the same sign as r²SCAN+rVV10."}, {"quantity": "reaction energy before anything leaves", "definition": "The energy of the path's end less that of the surface before the step.", "eV": {"r²SCAN+rVV10": 2.17, "HSE06-D3(BJ)": 2.37, "rev-vdW-DF2": 2.03, "RPBE": 2.16, "ωB97M-V": 2.33}, "agreement": "The slab's 4 methods with dispersion agree on the sign, and span 0.34 eV, or 16% of r²SCAN+rVV10's value. RPBE, without dispersion, has the same sign as r²SCAN+rVV10.", "zero_point_term_to_add_eV": {"r²SCAN+rVV10": -0.11}}, {"quantity": "desorption energy of what leaves", "definition": "The energy of the products apart less that of the path's end. It includes the surface's relaxation afterwards, and no barrier to it was searched for.", "eV": {"r²SCAN+rVV10": 0.49, "HSE06-D3(BJ)": 0.48, "rev-vdW-DF2": 0.4, "RPBE": 0.0, "ωB97M-V": 0.44}, "agreement": "The slab's 4 methods with dispersion agree on the sign, and span 0.09 eV, or 18% of r²SCAN+rVV10's value.", "zero_point_term_to_add_eV": {"r²SCAN+rVV10": -0.05}}], "rate_constants": {"about": "log₁₀ of rates in s⁻¹ over one saddle at one site, by harmonic transition-state theory. Each takes its method's energies, and r²SCAN+rVV10's quantum vibrations of the atoms that the zero-point terms cover, with those under 50 cm⁻¹ raised to that. The spread is that of the methods with dispersion. It isn't the whole error, since tunnelling, other paths, anharmonic motion and the other atoms' entropy are left out. None is given where a barrier is too low for the theory, or from a molecule that the method binds by under 3kT. They haven't been checked against measurements, and aren't rates of growth or etching.", "tables": [{"of": "From the surface before the step over saddle 2. The products lie above this saddle, so the whole step can be far slower.", "rates": [{"celsius": 100, "log10_per_second": {"r²SCAN+rVV10": -15.6, "HSE06-D3(BJ)": -18.2, "rev-vdW-DF2": -14.3, "RPBE": -16.7, "ωB97M-V": -17.4}, "spread_in_decades": 3.9}, {"celsius": 200, "log10_per_second": {"r²SCAN+rVV10": -9.5, "HSE06-D3(BJ)": -11.6, "rev-vdW-DF2": -8.4, "RPBE": -10.3, "ωB97M-V": -10.9}, "spread_in_decades": 3.2}, {"celsius": 300, "log10_per_second": {"r²SCAN+rVV10": -5.5, "HSE06-D3(BJ)": -7.2, "rev-vdW-DF2": -4.6, "RPBE": -6.2, "ωB97M-V": -6.6}, "spread_in_decades": 2.6}, {"celsius": 400, "log10_per_second": {"r²SCAN+rVV10": -2.7, "HSE06-D3(BJ)": -4.1, "rev-vdW-DF2": -1.9, "RPBE": -3.3, "ωB97M-V": -3.6}, "spread_in_decades": 2.2}]}, {"of": "Backwards from intermediate 1 over saddle 1. In rev-vdW-DF2 and RPBE another saddle or minimum gives a larger rise, so there the step is probably slower.", "rates": [{"celsius": 100, "log10_per_second": {"r²SCAN+rVV10": 10.6, "HSE06-D3(BJ)": 10.5, "rev-vdW-DF2": 11.9, "RPBE": null, "ωB97M-V": 10.3}, "spread_in_decades": 1.6}, {"celsius": 200, "log10_per_second": {"r²SCAN+rVV10": 11.0, "HSE06-D3(BJ)": 11.0, "rev-vdW-DF2": 12.1, "RPBE": null, "ωB97M-V": 10.8}, "spread_in_decades": 1.3}, {"celsius": 300, "log10_per_second": {"r²SCAN+rVV10": 11.3, "HSE06-D3(BJ)": 11.3, "rev-vdW-DF2": 12.1, "RPBE": null, "ωB97M-V": 11.1}, "spread_in_decades": 1.0}, {"celsius": 400, "log10_per_second": {"r²SCAN+rVV10": 11.5, "HSE06-D3(BJ)": 11.5, "rev-vdW-DF2": 12.2, "RPBE": null, "ωB97M-V": 11.3}, "spread_in_decades": 0.9}]}]}, "notes": ["Where two minima follow each other on the path, the saddle between them wasn't located. They can differ in conformation or in bonding."], "states": {"about": "All of these are r²SCAN+rVV10's, unless a key names another method. An atom's number is its place in the cell, and a bonded neighbour is any atom within about 1.3 times the sum of the covalent radii, which at a saddle can be a mere contact. Energies count from the surface before the step, with any arriving gas far away. An imaginary wavenumber is from DFT's curvature along a direction that the optimiser's model gave, so its size is a lower limit. Stiff vibrations are the harmonic ones above 1300 cm⁻¹, of the atoms around the reacting bonds alone. A slab's gap and edges are those of the whole thin slab at its k-points, surface states and underside included, so they aren't the material's own. Where a molecule has no bound empty level, its LUMO is a state of its box. The dipole is the whole cell's, and is positive where its positive end is on top.", "in_order": [{"state": "the surface before the step", "is": "a minimum", "energy_eV": 0.0, "lengths_Å": {"H133–Cl139": 2.35, "In138–O124": 4.22, "O127–H133": 0.97, "In138–Cl139": 2.38}, "stiff_vibrations_per_cm": [3639, 3778], "bonded_neighbours_Å": {"O124": "In107 2.10, In114 2.11, In115 2.19", "O127": "H133 0.97, In108 2.29, In117 2.29, In107 2.37", "H133": "O127 0.97", "In138": "O128 2.05, O130 2.11, Cl140 2.31, Cl139 2.38", "Cl139": "In138 2.38"}, "bader_charges_e": {"O124": -1.27, "O127": -1.28, "H133": 0.6, "In138": 1.77, "Cl139": -0.63}, "gap_eV": {"r²SCAN+rVV10": 1.71, "HSE06-D3(BJ)": 2.69}, "band_edges_from_the_vacuum_eV": {"r²SCAN+rVV10": {"highest_filled": -6.62, "lowest_empty": -4.91}, "HSE06-D3(BJ)": {"highest_filled": -7.3, "lowest_empty": -4.62}}, "dipole_e_Å": -0.89}, {"state": "the path's start", "is": "a minimum", "energy_eV": 0.0, "lengths_Å": {"H133–Cl139": 5.75, "In138–O124": 4.21, "O127–H133": 0.97, "In138–Cl139": 2.31}}, {"state": "saddle 1", "is": "a saddle", "energy_eV": 0.91, "lengths_Å": {"H133–Cl139": 2.19, "In138–O124": 2.6, "O127–H133": 0.98, "In138–Cl139": 2.43}, "angles_deg": {"O127–H133–Cl139": 153, "In138–Cl139–H133": 79, "Cl139–In138–O124": 125}, "imaginary_wavenumber_per_cm": 30, "stiff_vibrations_per_cm": [3513, 3765], "bonded_neighbours_Å": {"O124": "In107 2.16, In114 2.20, In115 2.23", "O127": "H133 0.98, In117 2.24, In108 2.30, In107 2.35", "H133": "O127 0.98", "In138": "O130 2.14, O128 2.16, Cl140 2.37, Cl139 2.43", "Cl139": "In138 2.43"}, "bader_charges_e": {"O124": -1.27, "O127": -1.29, "H133": 0.6, "In138": 1.78, "Cl139": -0.63}, "gap_eV": {"r²SCAN+rVV10": 1.71, "HSE06-D3(BJ)": 2.68}, "dipole_e_Å": -1.25}, {"state": "intermediate 1", "is": "a minimum", "energy_eV": 0.75, "lengths_Å": {"H133–Cl139": 2.32, "In138–O124": 2.18, "O127–H133": 0.97, "In138–Cl139": 2.35}, "stiff_vibrations_per_cm": [3594, 3751], "bonded_neighbours_Å": {"O124": "In107 2.12, In138 2.18, In114 2.19, In115 2.29", "O127": "H133 0.97, In117 2.20, In108 2.31, In107 2.35", "H133": "O127 0.97", "In138": "O130 2.12, O124 2.18, O128 2.22, Cl139 2.35, Cl140 2.56", "Cl139": "In138 2.35"}, "bader_charges_e": {"O124": -1.28, "O127": -1.28, "H133": 0.6, "In138": 1.81, "Cl139": -0.6}, "gap_eV": {"r²SCAN+rVV10": 1.72, "HSE06-D3(BJ)": 2.7}, "dipole_e_Å": -1.04, "other_bonds_since_the_reactants": "In114–Cl140 formed, and In105–O128 parted"}, {"state": "intermediate 2", "is": "a minimum", "energy_eV": 1.12, "lengths_Å": {"H133–Cl139": 1.9, "In138–O124": 2.39, "O127–H133": 1.0, "In138–Cl139": 4.33}, "other_bonds_since_the_reactants": "In117–Cl139 and O127–In138 formed, and In117–O127 parted"}, {"state": "saddle 2", "is": "a saddle", "energy_eV": 2.24, "lengths_Å": {"H133–Cl139": 1.3, "In138–O124": 2.38, "O127–H133": 2.24, "In138–Cl139": 4.2}, "angles_deg": {"O127–H133–Cl139": 124, "In138–Cl139–H133": 19, "Cl139–In138–O124": 123}, "imaginary_wavenumber_per_cm": 370, "stiff_vibrations_per_cm": [2754, 3787], "bonded_neighbours_Å": {"O124": "In107 2.16, In114 2.18, In115 2.31, In138 2.38", "O127": "In138 2.15, In107 2.20, In108 2.22", "H133": "Cl139 1.30", "In138": "O127 2.15, O130 2.16, O128 2.20, O124 2.38, Cl140 2.34", "Cl139": "H133 1.30"}, "bader_charges_e": {"O124": -1.28, "O127": -1.28, "H133": 0.35, "In138": 1.81, "Cl139": -0.36}, "gap_eV": {"r²SCAN+rVV10": 1.69, "HSE06-D3(BJ)": 2.67}, "dipole_e_Å": -1.01, "other_bonds_since_the_reactants": "O127–In138 formed, and In117–O127 parted"}, {"state": "the path's end", "is": "a minimum", "energy_eV": 2.17, "lengths_Å": {"H133–Cl139": 1.31, "In138–O124": 2.41, "O127–H133": 2.97, "In138–Cl139": 4.12}, "stiff_vibrations_per_cm": [2563, 3789], "bonded_neighbours_Å": {"O124": "In107 2.15, In114 2.19, In115 2.31, In138 2.41", "O127": "In138 2.15, In107 2.20, In108 2.23", "H133": "Cl139 1.31", "In138": "O127 2.15, O130 2.16, O128 2.19, O124 2.41, Cl140 2.36", "Cl139": "H133 1.31"}, "bader_charges_e": {"O124": -1.28, "O127": -1.28, "H133": 0.35, "In138": 1.81, "Cl139": -0.38}, "gap_eV": {"r²SCAN+rVV10": 1.68, "HSE06-D3(BJ)": 2.66}, "dipole_e_Å": -0.94, "other_bonds_since_the_reactants": "O127–In138 formed"}, {"state": "the surface after the step", "is": "a minimum", "lengths_Å": {"In138–O124": 2.47}, "stiff_vibrations_per_cm": [3793], "bonded_neighbours_Å": {"O124": "In107 2.14, In114 2.19, In115 2.29, In138 2.47", "O127": "In138 2.18, In107 2.22, In108 2.23, In117 2.52", "In138": "O130 2.18, O127 2.18, O128 2.18, O124 2.47, Cl140 2.32"}, "bader_charges_e": {"O124": -1.28, "O127": -1.28, "In138": 1.8}, "gap_eV": {"r²SCAN+rVV10": 1.67, "HSE06-D3(BJ)": 2.65}, "band_edges_from_the_vacuum_eV": {"r²SCAN+rVV10": {"highest_filled": -6.72, "lowest_empty": -5.05}, "HSE06-D3(BJ)": {"highest_filled": -7.41, "lowest_empty": -4.76}}, "dipole_e_Å": -1.01, "other_bonds_since_the_reactants": "O127–In138 formed"}, {"state": "the leaving gas", "is": "a molecule of HCl", "lengths_Å": {"H133–Cl139": 1.28}, "stiff_vibrations_per_cm": [2972], "bonded_neighbours_Å": {"H133": "Cl139 1.28", "Cl139": "H133 1.28"}, "bader_charges_e": {"H133": 0.29, "Cl139": -0.29}, "homo_lumo_gap_eV": {"r²SCAN+rVV10": 7.77, "HSE06-D3(BJ)": 8.29}}]}, "structures": {"about": "Positions in Å of the reacting groups and the atoms that hold them, with the vacuum along +z. The slab is periodic in its plane, so two bonded atoms may be printed a cell apart. The minima and saddles are r²SCAN+rVV10's.", "the path's start": "In107 12.66 3.08 14.10; In108 14.33 -0.03 14.22; In114 8.94 2.96 14.47; In115 10.97 0.20 14.38; In117 16.19 2.94 14.48; O124 10.89 2.31 14.94; O127 14.33 1.95 15.36; O128 12.73 -1.05 15.30; O130 10.36 -0.13 16.49; H133 14.18 1.85 16.31; In138 12.14 -0.96 17.26; Cl139 11.77 -2.93 18.42; Cl140 13.53 0.69 18.25", "saddle 1": "In107 12.68 3.06 14.09; In108 14.29 0.01 14.28; In114 9.00 2.91 14.53; In115 10.94 0.12 14.24; In117 16.21 2.94 14.47; O124 11.00 2.17 15.10; O127 14.37 2.04 15.36; O128 12.62 -0.63 15.43; O130 10.07 -0.45 16.24; H133 14.33 1.90 16.32; In138 11.79 0.58 17.01; Cl139 13.95 0.68 18.10; Cl140 10.47 1.87 18.49", "saddle 2": "In107 12.70 3.04 14.08; In108 14.27 0.04 14.22; In114 8.98 2.95 14.50; In115 10.90 0.09 14.26; In117 16.24 2.95 14.51; O124 10.96 2.25 15.08; O127 13.89 1.83 15.48; O128 12.66 -0.82 15.34; O130 10.37 -0.06 16.44; H133 14.94 2.02 17.45; In138 12.27 0.95 16.59; Cl139 16.23 1.94 17.59; Cl140 12.76 1.50 18.81", "the path's end": "In107 12.70 3.06 14.05; In108 14.28 0.04 14.17; In114 8.98 2.95 14.51; In115 10.91 0.10 14.30; In117 16.18 2.93 14.54; O124 10.99 2.27 15.08; O127 13.97 1.87 15.40; O128 12.70 -0.79 15.34; O130 10.48 0.01 16.51; H133 15.07 1.71 18.15; In138 12.39 1.00 16.57; Cl139 16.30 1.68 17.69; Cl140 12.97 1.50 18.80"}, "run_times": ["search for the lowest product with the learned potential PET-MAD and D3(BJ), 2 runs (140 to 142 atoms): 452 to 491 s each on 16 vCPUs (AMD EPYC, Intel Xeon).", "first guesses at the step's saddles with the learned potential PET-MAD and D3(BJ), 2 runs (140 to 142 atoms): 591 to 673 s each on 16 vCPUs (AMD EPYC).", "relaxations with a learned potential, and not DFT, 2 runs (138 to 140 atoms): 26 to 33 s each on one shared H100.", "checks of the proposed structures with the learned potential PET-MAD and D3(BJ), 3 runs (140 to 142 atoms): 37 to 107 s each on 8 vCPUs (AMD EPYC).", "r²SCAN+rVV10 relaxation in our DFT code, with the learned potential PET-MAD choosing the steps, 13 runs (138 to 140 atoms): 49 to 297 s each on 16 vCPUs (AMD EPYC, Intel Xeon).", "r²SCAN+rVV10 single point in our DFT code, with a search for lower electronic states, 20 runs (138 to 140 atoms): 70 to 504 s each on 16 vCPUs (AMD EPYC, AMD EPYC 9755, Intel Xeon).", "r²SCAN+rVV10 relaxation of a molecule in our DFT code, with the learned potential PET-MAD choosing the steps, 2 runs (2 to 4 atoms): 20 to 45 s each on 8 vCPUs (AMD EPYC, Intel Xeon).", "r²SCAN+rVV10 single point of a molecule in our DFT code, with a search for lower electronic states, 2 runs (2 to 4 atoms): 23 to 51 s each on 8 vCPUs (AMD EPYC, Intel Xeon).", "relaxations with the learned potential PET-MAD and D3(BJ), 2 runs (138 to 140 atoms): 98 to 136 s each on 16 vCPUs (AMD EPYC, Intel Xeon).", "search for the step's paths with the learned potential PET-MAD and D3(BJ) (140 atoms): 5,393 s on 16 vCPUs (AMD EPYC).", "searches for saddles and their ends with a learned potential, and not DFT, 3 runs (140 atoms): 43 to 222 s each on one shared H100.", "turning groups about their bonds, with no energies: 2 s on 4 vCPUs (AMD EPYC).", "r²SCAN+rVV10 search for saddles and their ends in our DFT code, with the learned potential PET-MAD choosing the steps (140 atoms): 2,811 s on 16 vCPUs (AMD EPYC).", "rev-vdW-DF2 single point in our DFT code, with a search for lower electronic states, 3 runs (138 to 140 atoms): 83 to 124 s each on 16 vCPUs (Intel Xeon, Intel Xeon 6975P-C).", "RPBE single point in our DFT code, with a search for lower electronic states, 3 runs (138 to 140 atoms): 53 to 99 s each on 16 vCPUs (AMD EPYC, Intel Xeon).", "HSE06-D3(BJ) single point in our DFT code, with a search for lower electronic states, 3 runs (138 to 140 atoms): 19 to 28 s each on one H100.", "ωB97M-V single point in our DFT code, with a search for lower electronic states, 3 runs (138 to 140 atoms): 35 to 41 s each on one H100.", "rev-vdW-DF2 single point of a molecule in our DFT code, with a search for lower electronic states (2 atoms): 12 s on 8 vCPUs (Intel Xeon).", "RPBE single point of a molecule in our DFT code, with a search for lower electronic states (2 atoms): 8 s on 8 vCPUs (Intel Xeon).", "HSE06-D3(BJ) single point of a molecule in our DFT code, with a search for lower electronic states (2 atoms): 14 s on 8 vCPUs (Intel Xeon).", "ωB97M-V single point of a molecule in our DFT code, with a search for lower electronic states (2 atoms): 39 s on 8 vCPUs (Intel Xeon).", "rev-vdW-DF2 single points on 4 structures in our DFT code, with a search for lower electronic states (140 atoms): 297 s on 16 vCPUs (AMD EPYC).", "RPBE single points on 4 structures in our DFT code, with a search for lower electronic states (140 atoms): 385 s on 16 vCPUs (Intel Xeon).", "HSE06-D3(BJ) single points on 4 structures in our DFT code, with a search for lower electronic states (140 atoms): 86 s on one H100.", "ωB97M-V single points on 4 structures in our DFT code, with a search for lower electronic states (140 atoms): 145 s on one H100.", "r²SCAN+rVV10 force constants by finite differences in our DFT code, 6 runs (138 to 140 atoms): 772 to 3,010 s each on 16 vCPUs (AMD EPYC, Intel Xeon).", "r²SCAN+rVV10 force constants by finite differences in our DFT code (2 atoms): 31 s on 8 vCPUs (Intel Xeon)."]}